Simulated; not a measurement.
{"formula": "La10Bi8O27", "space_group": "P1", "property": "orbital make-up of the electronic states", "method": {"name": "r²SCAN, with Löwdin's projections of the states", "program": "our DFT code", "known_error": "In our tests on 61 crystals, our DFT code and VASP agreed within 0.05 eV on a centre and 1 point on a share nine times in ten, but another choice of orbitals often changes a share by 10 to 60% of itself, and typically moves a centre by 0.1 eV, or by 0.3 for an early metal's d and 0.7 for a metal's p."}, "notes": ["Our DFT code projects the states on free atoms' orbitals, made orthogonal by Löwdin's method, and our own script averages over energy, so counts and shares are approximate.", "A shell's centre is the mean energy of the middle 80% of its filled states, over all its element's atoms, and its marks are the means around their 10% and 90% points. Its count includes its share of the bonds, so a formally empty shell has one too.", "What a shell has below the lowest energy that is counted, as in the 2s bands of N, O and F, is left out, so its count can be short.", "Energies are from the valence-band top, and states are counted down to −12 eV, or −17 for Bi 6s. A shell may have gaps between its marks, so its centre is a mean and needn't be a level. Weight in a distant band can pull a mark far out, and the centre too.", "The shares of the highest filled and the lowest empty state are means over any states that are degenerate with them. Those within 0.3 eV can differ, since a flatter band nearby can outweigh that state.", "The rest of the states lies in shells that aren't named, such as most elements' outer s, or in no orbital, as between the atoms. Most metals' empty p shells aren't projected on, so their neighbours' counts and shares take in part of that weight.", "The d shell of La is wide enough to take in part of the neighbours' states, so its weight in the filled states can be too high.", "The f shell of La is empty in the free atom, so its count is mixed in from other states, and its weight in the filled states depends much on the projection.", "These states are calculated without spin–orbit coupling, which would split Bi 6p.", "The remaining notes are on the crystal's structure and ground state.", "The gap in r²SCAN is typically 20 to 30% too narrow, by our tests.", "With spin–orbit coupling a gap in r²SCAN is usually too narrow, so it needn't be nearer the real one than the gap without."], "caution": "The crystal's structure or ground state is in some doubt; see the notes after the results.", "structure": {"cell": {"a": 8.222, "b": 10.399, "c": 10.429, "alpha": 70.92, "beta": 78.59, "gamma": 78.57}, "sites": [["La", "1a", 0, 0, 0], ["La", "1a", 0.0014, 0.6818, 0.3094], ["La", "1a", 0.1707, 0.6763, 0.6381], ["La", "1a", 0.1753, 0.3406, 0.9488], ["La", "1a", 0.3389, 0.6752, 0.9698], ["La", "1a", 0.497, 0.7013, 0.3037], ["La", "1a", 0.5022, 0.0086, 0.9674], ["La", "1a", 0.6756, 0.6463, 0.6429], ["La", "1a", 0.6785, 0.3342, 0.9497], ["La", "1a", 0.8353, 0.6769, 0.9687], ["Bi", "1a", 0.0075, 0.3419, 0.6424], ["Bi", "1a", 0.1725, 0.0029, 0.3022], ["Bi", "1a", 0.3326, 0.3637, 0.2845], ["Bi", "1a", 0.3371, 0.9797, 0.6652], ["Bi", "1a", 0.4979, 0.3438, 0.6406], ["Bi", "1a", 0.6719, 0.0012, 0.3021], ["Bi", "1a", 0.8397, 0.3643, 0.2864], ["Bi", "1a", 0.8373, 0.9808, 0.6658], ["O", "1a", 0.0431, 0.7497, 0.075], ["O", "1a", 0.0712, 0.3894, 0.3207], ["O", "1a", 0.1142, 0.9199, 0.6191], ["O", "1a", 0.1307, 0.5862, 0.8797], ["O", "1a", 0.2032, 0.7845, 0.38], ["O", "1a", 0.2105, 0.0909, 0.081], ["O", "1a", 0.2249, 0.3947, 0.698], ["O", "1a", 0.2651, 0.9378, 0.8766], ["O", "1a", 0.3168, 0.5698, 0.2473], ["O", "1a", 0.3748, 0.3883, 0.0794], ["O", "1a", 0.41, 0.7677, 0.7074], ["O", "1a", 0.4487, 0.9499, 0.2537], ["O", "1a", 0.4641, 0.5655, 0.5521], ["O", "1a", 0.4678, 0.2662, 0.8583], ["O", "1a", 0.5419, 0.7694, 0.0549], ["O", "1a", 0.5602, 0.0284, 0.7241], ["O", "1a", 0.6341, 0.57, 0.893], ["O", "1a", 0.6997, 0.0894, 0.085], ["O", "1a", 0.7083, 0.7828, 0.3913], ["O", "1a", 0.7279, 0.3929, 0.6945], ["O", "1a", 0.7726, 0.5709, 0.2477], ["O", "1a", 0.8247, 0.9386, 0.8773], ["O", "1a", 0.8486, 0.7691, 0.7063], ["O", "1a", 0.8874, 0.385, 0.0819], ["O", "1a", 0.9471, 0.9462, 0.2503], ["O", "1a", 0.9696, 0.2532, 0.8624], ["O", "1a", 0.9745, 0.5599, 0.5581]], "relaxed_in": "r²SCAN", "starting_structure": "a calculated one from the Materials Project"}, "values": {"filled_shells": {"La 5d": {"electrons_per_atom": 1.1, "centre_eV": -2.83, "lower_mark_eV": -4.3, "upper_mark_eV": -1.5}, "La 4f": {"electrons_per_atom": 0.2, "centre_eV": -1.88, "lower_mark_eV": -3.5, "upper_mark_eV": -1.1}, "Bi 6s": {"electrons_per_atom": 1.6, "centre_eV": -8.94, "lower_mark_eV": -10.7, "upper_mark_eV": -2.4}, "Bi 6p": {"electrons_per_atom": 1.6, "centre_eV": -3.73, "lower_mark_eV": -5.2, "upper_mark_eV": -1.6}, "O 2p": {"electrons_per_atom": 4.9, "centre_eV": -2.43, "lower_mark_eV": -4.3, "upper_mark_eV": -1.2}}, "shares_within_0.3_eV_of_the_valence_band_top_percent": {"O 2p": 73, "Bi 6p": 11, "Bi 6s": 10, "La 5d": 1, "La 4f": 1, "the rest": 4}, "shares_within_0.3_eV_of_the_conduction_band_bottom_percent": {"Bi 6p": 55, "O 2p": 21, "La 5d": 5, "Bi 6s": 4, "La 4f": 2, "the rest": 14}, "shares_of_the_highest_filled_state_percent": {"O 2p": 72, "Bi 6p": 12, "Bi 6s": 11, "La 5d": 1, "La 4f": 1, "the rest": 3}, "shares_of_the_lowest_empty_state_percent": {"Bi 6p": 55, "O 2p": 20, "La 5d": 5, "Bi 6s": 4, "La 4f": 2, "the rest": 14}}, "ground_state": {"method": "r²SCAN", "program": "our DFT code", "energy_above_hull_meV_per_atom": 3, "magnetic_order": "none"}, "notes_on_the_results": {"notes": ["The remaining notes are on the crystal's structure and ground state.", "The ground state's band edges weren't searched for again with spin–orbit coupling, so its gap with that may be too wide."]}, "run_times": {"this_property": ["Our DFT code, r²SCAN single point with density of states (45 atoms, 36 k-points, 252-point k-mesh for the density of states): 14 min on 16 vCPUs (AMD EPYC)."]}}